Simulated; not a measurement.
{"formula": "Sr4Ca3Zn2", "space_group": "C2/m", "property": "electric field gradients and quadrupole couplings", "method": {"name": "r²SCAN", "program": "dft", "known_error": "These runs use the DFT code's usual PAW data, as the ground state did."}, "notes": ["The gradients are for atoms at rest. Vzz is the tensor's principal value of largest size. A coupling is the size of eQVzz/h, for the isotope's tabulated quadrupole moment Q (Stone, IAEA, INDC(NDS)-0833, 2021). A site's number counts its element's sites in the structure's order.", "The gradients are those of the magnetic state, whose order, uneven filling of the orbitals or slight distortion can give a site a gradient or an asymmetry that the structure's symmetry forbids. Where it makes a site's atoms differ, the largest is given. An NQR line leaves out the hyperfine field of that order, which would split it.", "The remaining notes are on the crystal's structure and ground state.", "r²SCAN can give a metal moments that are too large, or that the real one lacks, and can choose the wrong order."], "caution": "Some of these results are doubtful; see the notes after them.", "structure": {"cell": {"a": 19.21, "b": 4.292, "c": 10.147, "beta": 116.05}, "sites": [["Sr", "4i", 0.2298, 0, 0.1488], ["Sr", "4i", 0.378, 0, 0.6225], ["Ca", "2a", 0, 0, 0], ["Ca", "4i", 0.073, 0, 0.6982], ["Zn", "4i", 0.3974, 0, 0.0678]], "relaxed_in": "r²SCAN", "starting_structure": "a calculated one from the Alexandria database"}, "values": {"sites": {"Sr1": {"Vzz_1e21_V_per_m2": 2.6, "asymmetry": 0.98, "isotope": "87Sr", "quadrupole_coupling_size_MHz": 19.2, "highest_NQR_line_MHz": 2.93}, "Sr2": {"Vzz_1e21_V_per_m2": 1.18, "asymmetry": 0.65, "isotope": "87Sr", "quadrupole_coupling_size_MHz": 8.73, "highest_NQR_line_MHz": 1.4}, "Ca1": {"Vzz_1e21_V_per_m2": -1.81, "asymmetry": 0.8, "isotope": "43Ca", "quadrupole_coupling_size_MHz": 1.79, "highest_NQR_line_MHz": 0.357}, "Ca2": {"Vzz_1e21_V_per_m2": 1.37, "asymmetry": 0.43, "isotope": "43Ca", "quadrupole_coupling_size_MHz": 1.35, "highest_NQR_line_MHz": 0.283}, "Zn": {"Vzz_1e21_V_per_m2": -1.8, "asymmetry": 0.92, "Vzz_axis": "along a", "isotope": "67Zn", "quadrupole_coupling_size_MHz": 5.3, "highest_NQR_line_MHz": 1.42}}}, "ground_state": {"method": "r²SCAN", "program": "dft", "energy_above_hull_meV_per_atom": null, "magnetic_order": "ferromagnetic", "kind_of_order_is_decided_in_this_method": false}, "notes_on_the_results": {"notes": ["At Sr1, Sr2, Ca1 and Ca2, a coarser mesh of k-points may change the gradient by up to a quarter, or by 0.04 × 10²¹ V/m² where it is small.", "Where the asymmetry is near 1, Vzz's sign and axis say little.", "The remaining notes are on the crystal's structure and ground state.", "We don't give the energy above the hull, which is in doubt."]}, "run_times": {"this_property": ["r²SCAN single point with electric field gradients (9 atoms, 1,120 k-points, spin-polarised): 5.2 min on 16 vCPUs (Intel Xeon).", "r²SCAN single point with electric field gradients on a coarser k-mesh as a check (9 atoms, 540 k-points, spin-polarised): 3.7 min on 16 vCPUs (Intel Xeon).", "Together these used 2.4 vCPU-hours."]}}